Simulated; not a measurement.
{"film": "amorphous In–Zn oxide (In:Zn = 1:3)", "defect": "one added H", "method": "Plane-wave PAW DFT in VASP 6.6.1, with the potentials In_d, Ga_d_GW, Zn, O and H, at 450 eV, in a periodic amorphous cell of about 72 metal atoms, made self-consistent at the one k-point (¼, ¼, ¼). Each run begins with a rough one in PBEsol, which in a charged cell gives a BRMIX warning, as it starts from neutral atoms. Every run is a single point at a structure that r²SCAN relaxed in our DFT code, in a cell that a learned potential had quenched. A defect's structure is a minimum from a search about one site. It needn't be the lowest there, nor its charge the stable one. The cell has one defect for about 100 O, and a uniform background cancels any charge. Its O are matched to the perfect film's by the least movement, which also names any vacant site, and a distance from the defect is from the nearest of that site and its H. r²SCAN and LAK are meta-GGAs, and HSE06 is a screened hybrid. A quadrupole coupling, as NMR sees it, is C_Q = eQV_zz/h, where V_zz is the largest principal value in size of the electric field gradient at the nucleus, with the atoms at rest and no spin. η is that tensor's asymmetry, from 0 to 1, and near 1 the sign of C_Q means little. Q is 2.85783 for ²H, −25.58 for ¹⁷O, 772 for ¹¹⁵In, 107 for ⁷¹Ga and 122 for ⁶⁷Zn, in mb (Pyykkö, Mol. Phys. 116, 1328, 2018), the last good to 8%. The cores are frozen, so their polarisation is left out. The atoms described are any H, any hydroxyl's O, the nearest metal to any H on metal and, where electrons are trapped, the nearby metal or pair of metals whose spheres gain most s electrons in r²SCAN. Beside an H, those must also match the metals that hold the electrons in our DFT code. If that leaves no O or no metal, the most changed one is added, which is that within 4 Å whose 1s level the defect moves most, up or down. In, Ga and Zn count as bonded to O within 2.65, 2.35 and 2.5 Å, and to H within 2.45, 2.2 and 2.25, and H to O within 1.3.", "film's_making": "The film is modelled by 7 cubic, periodic and stoichiometric cells of 153 atoms, with no surface and no hydrogen of their own. A learned potential cooled each from a melt, at 30 K/ps from 1,900 to 700 K, at no pressure. Most compositions were cooled more slowly, but those like this one then tend to crystallise. 3 more of this film's cells were dropped for beginning to crystallise. r²SCAN relaxed the cells to zero pressure, though a cube keeps a shear stress of about 1 GPa, and aged them: it put a vacancy (neutral, and +2) or a proton at each O, or a hydride beside each metal atom, relaxed, undid that and relaxed again, and kept any form that was over 0.04 eV lower with no O–O or metal–metal bond. A wider search can still find lower ones. A sputtered or ALD film isn't made so, and its structure may differ.", "known_errors": "Against PySCF's r²SCAN with all electrons in 11 small molecules, the gradients at In, Ga and Zn were on average 10 to 12% too small with the usual potentials, and 2 to 4% with semicore ones, which free the next s and p shells. With either they were about 4% too small at O, and 3% too large at H. In four cells of amorphous InGaZnO₄, semicore potentials raised In's by 10%, Ga's by 9% and Zn's by 4%. No value here is corrected for that. In five defects' cells with the usual potentials, a cutoff of 600 eV or four k-points moved an element's in r²SCAN by under 1% on average. No larger cell was tried, and no second code has repeated a film.", "lab_check": "Against seven measured couplings of Zn, Ga and O in crystalline oxides and hydroxides, r²SCAN's median miss was 20%, which misses our bar of 15%, LAK's 20% and HSE06's 18%. r²SCAN's were 20 to 26% too small at three Ga, 43% at the one Zn, and up to 17% too large at three O. With semicore potentials, which we tried afterwards, its median miss was 18%. We found none at In or H, or in a film.", "series": "Quadrupole couplings: added H atoms in amorphous In–Zn oxide (In:Zn = 1:3)", "cell": {"name": "cell 3, site 128, from a later search", "atoms_with_no_defect": "In18 Zn54 O81", "side_Å": 12.39, "film's_density_g/cm³": 6.03}, "charge": "+1", "hydrogen_is": "a hydroxyl", "atoms_within_4_Å_of_the_defect_or_described_below,_by_their_numbers_in_this_cell,_xyz_in_Å": "H 153: 0.00 0.00 0.00; O 129: -0.60 -0.74 0.19; O 74: -0.19 1.95 0.39; Zn 61: -1.13 -0.01 2.05; Zn 56: -1.56 -0.78 -1.64; Zn 66: 0.61 -2.43 -0.20; O 84: 1.68 -1.42 -1.38; Zn 55: 1.09 2.36 -1.01; O 108: -2.56 0.99 -1.44; In 1: -1.89 2.67 -0.48; Zn 19: 3.20 -0.32 -1.15; O 80: 0.03 1.17 3.23; Zn 68: 0.25 2.77 2.09; O 115: 1.49 -2.76 1.52; O 86: -0.69 -0.93 -3.34; O 93: 2.83 1.65 -1.38; O 109: -3.14 -0.17 1.82; Zn 51: 2.89 -1.52 1.66; Zn 26: -3.66 -0.11 -0.06; O 98: -1.11 -1.69 3.12; O 125: -3.20 -1.68 -1.17; Zn 30: 1.30 -1.62 -3.19; O 85: 0.38 2.30 -3.04; O 104: 3.84 -0.11 0.74; O 150: -0.60 -3.89 -0.55; Zn 48: 3.26 1.35 1.87", "about_this_form": ["The film doesn't go back once this defect is undone, so its changes include a lasting rearrangement."], "nuclei": [{"nucleus": "²H of atom 153", "is": "a hydroxyl's H", "neighbours_(and_how_many_O_each_metal_has)": "nearest O at 0.972 and 2.00 Å; its O has Zn at 2.06 Å (4 O), Zn at 2.07 Å (4 O), Zn at 2.12 Å (4 O)", "C_Q_MHz": {"r²SCAN": 0.281, "LAK": 0.281, "HSE06": 0.284}, "η": {"r²SCAN": 0.06, "LAK": 0.06, "HSE06": 0.06}}, {"nucleus": "¹⁷O of atom 129", "is": "a hydroxyl's O", "neighbours_(and_how_many_O_each_metal_has)": "Zn at 2.06 Å (4 O), Zn at 2.07 Å (4 O), Zn at 2.12 Å (4 O); H at 0.972 Å", "from_the_defect_Å": 0.97, "in_the_perfect_film": "Zn at 1.97 Å (4 O), Zn at 1.99 Å (4 O), Zn at 2.01 Å (5 O), Zn at 2.02 Å (4 O)", "moved_from_there_Å": 0.18, "in_the_perfect_film_in_r²SCAN": {"C_Q_MHz": -2.21, "η": 0.41}, "C_Q_MHz": {"r²SCAN": -5.1, "LAK": -5.45, "HSE06": -5.18}, "η": {"r²SCAN": 0.84, "LAK": 0.77, "HSE06": 0.84}}, {"nucleus": "⁶⁷Zn of atom 61", "is": "the most changed metal within 4 Å", "neighbours": "O at 1.99, 2.03, 2.03 and 2.06 Å; nearest metal Zn at 2.78 Å", "from_the_defect_Å": 2.34, "in_the_perfect_film": "O at 2.01, 2.07, 2.10, 2.19 and 2.20 Å; nearest metal Zn at 2.86 Å", "moved_from_there_Å": 0.29, "in_the_perfect_film_in_r²SCAN": {"C_Q_MHz": 12.4, "η": 0.62}, "C_Q_MHz": {"r²SCAN": -10.8, "LAK": -11.0, "HSE06": -11.2}, "η": {"r²SCAN": 0.77, "LAK": 0.76, "HSE06": 0.74}}], "other_atoms_within_4_Å": {"columns": "the atom (and its neighbours), its distance from the defect in Å, C_Q in MHz in the perfect film in r²SCAN, the same here in r²SCAN, LAK and HSE06, and η here in r²SCAN", "rows": ["O 74 (InZn2, was InZn3) 2.00 2.65 3.87 3.72 3.99 0.53", "Zn 56 (4 O) 2.40 17.5 -20.6 -21.1 -21.5 0.47", "Zn 66 (4 O) 2.51 13.9 22.8 23.5 23.9 0.82", "O 84 (Zn3, was Zn4) 2.60 2.71 5.07 4.67 5.25 0.27", "Zn 55 (4 O) 2.79 49.0 25.2 25.5 25.8 0.95", "O 108 (InZn3) 3.10 2.32 2.34 2.18 2.48 0.30", "In 1 (4 O, was 5 O) 3.31 259 -241 -238 -257 0.80", "Zn 19 (4 O) 3.41 -25.0 20.1 20.4 20.6 0.74", "O 80 (In2Zn2) 3.43 -1.95 1.93 1.88 1.98 0.43", "Zn 68 (4 O) 3.47 28.9 25.8 26.3 26.4 0.69", "O 115 (Zn4) 3.49 1.96 1.94 1.81 2.00 0.70", "O 86 (In2Zn2) 3.53 2.48 2.88 2.75 3.00 0.70", "O 93 (Zn4) 3.56 -2.45 1.69 1.58 1.76 0.52", "O 109 (InZn3) 3.63 -1.67 -1.07 -0.97 -1.21 0.56", "Zn 51 (4 O) 3.66 -25.9 -26.6 -26.8 -28.2 0.40", "Zn 26 (4 O) 3.66 18.7 24.1 24.6 24.5 0.17", "O 98 (Zn4) 3.72 1.54 -1.46 -1.37 -1.50 0.74", "O 125 (InZn2, was InZn3) 3.80 -3.49 -3.65 -3.38 -3.92 0.98", "Zn 30 (4 O) 3.80 21.1 24.2 24.7 25.1 0.90", "O 85 (In2Zn2, was In2Zn) 3.83 -3.36 -2.83 -2.61 -3.07 0.96", "O 104 (Zn4) 3.91 2.66 2.37 2.39 2.39 0.18", "O 150 (Zn4) 3.97 2.59 2.51 2.32 2.57 0.37", "Zn 48 (4 O) 3.99 34.5 34.7 35.4 35.3 0.37"]}, "run_times": ["r²SCAN ground state, with core levels and field gradients, in VASP, 2 runs (153 to 154 atoms): 362 to 473 s each on 16 vCPUs (AMD EPYC).", "LAK ground state, with core levels and field gradients, in VASP (154 atoms): 482 s on 16 vCPUs (AMD EPYC).", "HSE06 ground state, with core levels and field gradients, in VASP (154 atoms): 3,053 s on 16 vCPUs (Intel Xeon)."]}